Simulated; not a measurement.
{"formula": "Mg14HfSb", "space_group": "Amm2", "property": "plasma frequency and Fermi velocity", "method": {"name": "r²SCAN", "program": "The DFT code and BoltzTraP2 26.3.1", "known_error": "In our tests on 28 metals, its plasma frequencies missed the measured ones by 13% in the median and were mostly too high, most of all in the magnets Fe and FeSn, at 1.7 and 2.6 times the measured."}, "notes": ["BoltzTraP2 interpolated the bands from 5090 irreducible k-points. The sums over the Fermi surface are at 300 K, without spin–orbit coupling. The plasma frequency is Drude's, unscreened. All electrons are taken to have one mean free path λ, which isn't calculated. Correlations that make electrons heavier are left out."], "caution": "The crystal's structure or ground state is in some doubt; see the notes after the results.", "values": {"plasma_frequency_eV": 4.32, "rms_fermi_velocity_1e5_m_per_s": 5.8, "resistivity_times_mean_free_path_1e-16_ohm_m2": 16.5, "lowest_plasma_frequency_eV": 3.88, "highest_plasma_frequency_eV": 4.72, "resistivity_times_mean_free_path_along_best_axis_1e-16_ohm_m2": 14.4, "resistivity_times_mean_free_path_along_worst_axis_1e-16_ohm_m2": 19.4}, "structure": {"cell": {"a": 10.394, "b": 6.184, "c": 11.082}, "sites": [["Mg", "2a", 0, 0, 0.0001], ["Mg", "2a", 0, 0, 0.5], ["Mg", "4c", 0.2491, 0, 0.1633], ["Mg", "4c", 0.2501, 0, 0.6604], ["Mg", "4d", 0, 0.2503, 0.75], ["Mg", "4e", 0.5, 0.2478, 0.7496], ["Mg", "8f", 0.2488, 0.2453, 0.4126], ["Hf", "2b", 0.5, 0, 0.5005], ["Sb", "2b", 0.5, 0, -0.0004]], "relaxed_in": "r²SCAN", "starting_structure": "a calculated one from the Alexandria database"}, "ground_state": {"method": "r²SCAN", "program": "dft", "energy_above_hull_meV_per_atom": 92, "magnetic_order": "none"}, "notes_on_the_results": {"notes": ["The plasma frequency is 4.72 eV along b, 4.32 along c and 3.88 along a, with a root mean square of 4.32. On their own k-mesh, these sums have 0.47 states per eV and atom at the Fermi level.", "The resistivity times λ is 14.4 × 10⁻¹⁶ Ω m² along b, 16.6 along c and 19.4 along a, with a harmonic mean of 16.5.", "The remaining notes are on the crystal's structure and ground state.", "Learned potentials relaxed some other structures of this formula and put them higher, and DFT didn't calculate them, so one may still be lower."]}, "run_times": {"this_property": ["r²SCAN single point with band energies, 14 runs (16 atoms, 120 k-points): from 27 s (bands at 52 k-points) to 3.2 min (bands at 1,696 k-points) on 16 vCPUs (Intel Xeon), summing to 23 min.", "BoltzTraP2, band interpolation and Boltzmann transport, 5 runs (16 atoms): from 3 s (8 bands, 52 irreducible k-points) to 18 s (9 bands, 1,799 irreducible k-points) on 4 vCPUs (Intel Xeon), summing to 38 s.", "BoltzTraP2, band interpolation and Boltzmann transport (16 atoms, 9 bands, 5,090 irreducible k-points): 82 s on 32 vCPUs (Intel Xeon).", "Together these used 6.8 vCPU-hours."]}}